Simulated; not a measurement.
{"formula": "NbSe2", "space_group": "P6_3/mmc", "property": "relaxed structure and formation energy", "method": {"name": "r²SCAN+rVV10", "program": "dft", "known_error": "On layered crystals in our tests, it missed measured formation enthalpies by 0.08 eV per atom and volumes by 1.9% on average. Its competing phases and elements may have used one too. Put on one zero, their energies agreed within 0.13 meV per atom in nine of ten, but about one magnetic run in fifty ended in another state."}, "notes": ["A learned potential took the relaxation's first steps, and DFT finished it. No distortion of lower symmetry was looked for, except any that an order of spins or orbitals brings, so the crystal may be unstable against one.", "The hull is built from a list of measured and predicted phases of these elements, in the same method. Most of those were relaxed by a learned potential and then loosely by DFT, which in a few left the potential's cell as it was.", "In our tests the cohesive energies of 22 transition metals missed by 0.4 eV per atom on average, and a compound carries its elements' errors in proportion.", "The states at the Fermi level are averaged over about 0.1 eV.", "A label such as Nb1 counts that element's sites, in the structure's order.", "The formation energy is relative to bcc Nb and trigonal Se.", "r²SCAN+rVV10 can give a metal moments that are too large, or that the real one lacks, and can choose the wrong order."], "caution": "Some of these results are doubtful; see the notes after them.", "values": {"formation_energy_eV_per_atom": -0.988, "energy_above_hull_meV_per_atom": 21, "cohesive_energy_eV_per_atom": 5.05, "band_gap_eV": 0.0, "states_at_fermi_level_per_eV_per_atom": 0.49, "unenhanced_sommerfeld_coefficient_mJ_per_K2_per_mol_of_atoms": 1.16, "density_g_per_cm3": 6.3, "volume_Å3_per_atom": 22.03, "magnetic_order": "antiferromagnetic", "kind_of_order_is_decided_in_this_method": true, "net_moment_μB_per_formula_unit": 0.0, "dimensions_of_bonding": 2, "is_polar": false, "nearest_neighbours_Å": {"Nb–Se": 2.6}, "neighbours": {"Nb1": "6 Se at 2.60 Å and 6 Nb at 3.48 Å [NbSe₆ octahedron, angles 84 to 96°]", "Nb2": "6 Se at 2.61 Å and 6 Nb at 3.48 Å [NbSe₆ trigonal prism]", "Se1": "3 Nb at 2.60 Å", "Se2": "3 Nb at 2.61 Å"}, "lowest_mixture_of_other_formulas": [{"formula": "Nb7Se12", "space_group": "C2/m", "share_of_atoms": 0.704, "formation_energy_eV_per_atom": -1.029, "structure_is_by_analogy": true}, {"formula": "NbSe3", "space_group": "P2_1/m", "share_of_atoms": 0.296, "formation_energy_eV_per_atom": -0.801, "structure_is_from": "the Materials Project"}], "energy_above_that_mixture_meV_per_atom": -26}, "measured": ["Measured on NbSe2 (2H, P63/mmc): Sommerfeld coefficient 6.17 mJ/(K²·mol of atoms).", "Measured on NbSe2 (trigonal prismatic polymorph): band gap 0 eV (a metal, no gap).", "Measured on NbSe2 (P-6m2): band gap 0 eV (a metal, no gap).", "Measured on NbSe2 (2H, P63/mmc): density 6.3 g/cm³.", "Measured on NbSe2 (hexagonal, P63/mmc): density 6.3 g/cm³ (298 K).", "Measured on NbSe2 (P-6m2): volume 21.56 Å³/atom (diffraction).", "Measured on NbSe2 (P-6m2): volume 22.24 Å³/atom (diffraction)."], "structure": {"cell": {"a": 3.481, "c": 25.187}, "sites": [["Nb", "2a", 0, 0, 0], ["Nb", "2b", 0, 0, 0.25], ["Se", "4f", "1/3", "2/3", 0.0655], ["Se", "4f", "1/3", "2/3", 0.6842]], "relaxed_in": "r²SCAN+rVV10", "before_relaxation": {"source": "a calculated one from the Materials Project", "space_group": "P6_3/mmc", "cell": {"a": 3.516, "c": 26.204}, "sites": [["Nb", "2a", 0, 0, 0], ["Nb", "2b", 0, 0, 0.25], ["Se", "4f", "1/3", "2/3", 0.0628], ["Se", "4f", "1/3", "2/3", 0.6865]]}}, "notes_on_the_results": {"notes": ["Through its 6 Se, each Nb shares edges with 6 Nb.", "The strongest bonds, judged by their lengths, form layers, and the shortest contact between those is Se–Se at 3.60 Å.", "The crystal lies 21 meV per atom above another structure of this formula, a measured one (COD 1539310) in space group P6_3/mmc too but with its atoms arranged differently. That structure has a formation energy of −1.009 eV per atom and 22.5 Å³ per atom, and is listed with 6 atoms in its primitive cell. On its own mesh of k-points, that structure's gap is zero in r²SCAN+rVV10 (a full calculation may find another magnetic order, and a gap that differs by about 1 eV).", "In its magnetic order, a distortion shifts atoms by up to 0.01 Å, which is averaged out in the structure that is given."]}, "run_times": {"relaxation_and_ground_state": ["r²SCAN+rVV10 single point, 3 runs (12 atoms): from 11 s (242 k-points, light settings) to 16 s (162 k-points, spin-polarised, light settings) on 4 vCPUs (AMD EPYC), summing to 39 s.", "r²SCAN+rVV10 single point, 11 runs (spin-polarised, light settings): from 6 s (12 atoms, 200 k-points) to 84 s (48 atoms, 72 k-points) on 16 vCPUs (AMD EPYC), summing to 5.6 min.", "r²SCAN+rVV10 relaxation, 7 runs (spin-polarised): from 19 s (12 atoms, 242 k-points, 7 steps) to 2.1 min (48 atoms, 96 k-points, 4 steps) on 16 vCPUs (AMD EPYC), summing to 6.9 min.", "r²SCAN+rVV10 single point, 4 runs (spin-polarised, light settings): from 65 s to 3.2 min (both of those: 24 atoms, 144 k-points) on 16 vCPUs, summing to 9.5 min.", "r²SCAN+rVV10 single point with band energies (48 atoms, 96 k-points, bands at 68 k-points, spin-polarised): 4.0 min on 16 vCPUs (AMD EPYC).", "Together these used 7.0 vCPU-hours."]}}